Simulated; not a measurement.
{"formula": "CsInP2O7", "space_group": "P2_1/c", "property": "large polarons", "method": {"name": "r²SCAN, by Fröhlich's model and Feynman's solution of it, from the band masses, the Born charges and the vibrations at Γ", "program": "dft", "known_error": "In our tests on six simple semiconductors and halides, the electrons' coupling lay within 20% of the value that follows from measurements in five (listed by Devreese, arXiv:cond-mat/0004497) and was half of it in CuCl (whose measured phonon we took from memory), and holes, edges of d or f bands and compounds of Pb, Bi or Po weren't tested."}, "notes": ["Spin–orbit coupling is left out. Where an edge is made of the levels of In, other than s levels, it can change that carrier's mass severalfold, and the other values change with the mass.", "Masses are in electron masses, at the polar phonons' energy from each band edge, and α is the Fröhlich coupling. The model leaves out short-range forces, which can trap a carrier whatever its α.", "Here k is in the reciprocal vectors of the cell that is given.", "The remaining notes are on the crystal's structure and ground state.", "The gap in r²SCAN is typically 20 to 30% too narrow, by our tests."], "caution": "Some of these results are doubtful; see the notes after them.", "values": {"electron_frohlich_coupling": 3.05, "electron_polaron_binding_meV": 148, "electron_polaron_mass_m_e": 0.95, "hole_frohlich_coupling": 9.3, "hole_polaron_binding_meV": null, "hole_polaron_mass_m_e": null, "mean_longitudinal_polar_phonon_meV": 46}, "structure": {"cell": {"a": 7.756, "b": 10.424, "c": 8.648, "beta": 104.6}, "sites": [["Cs", "4e", 0.1944, 0.1968, 0.0443], ["In", "4e", 0.2382, 0.6012, 0.2577], ["P", "4e", 0.1327, 0.593, 0.8299], ["P", "4e", 0.4274, 0.6291, 0.6834], ["O", "4e", 0.0021, 0.0028, 0.2303], ["O", "4e", 0.0852, 0.7283, 0.7657], ["O", "4e", 0.1512, 0.5811, 0.006], ["O", "4e", 0.3193, 0.6009, 0.5156], ["O", "4e", 0.3249, 0.5575, 0.8007], ["O", "4e", 0.3861, 0.0724, 0.7741], ["O", "4e", 0.4419, 0.7291, 0.2272]], "relaxed_in": "r²SCAN", "starting_structure": "a measured one from the Crystallography Open Database"}, "ground_state": {"method": "r²SCAN", "program": "dft", "energy_above_hull_meV_per_atom": 0, "magnetic_order": "none"}, "notes_on_the_results": {"notes": ["ε∞ is 2.62 and ε₀ is 6.55, and 1/ε∞ − 1/ε₀, as a mean over directions, is 0.228. The longitudinal polar modes that screen most lie between 12 and 151 meV. One mean stands for them only roughly.", "Electrons, at Γ: the conductivity mass is 0.50, and α uses ⟨√m⟩² = 0.50. Summed over the polar modes, α is 3.05, and with a mean phonon of 46 meV the length √(ħ/2mω) is 12.8 Å. The polaron is bound by 148 meV, and its mass is 0.95.", "Holes, at the zone-boundary point k = (0.5, 0, 0): the conductivity mass is 4.1, and α uses ⟨√m⟩² = 4.6. Summed over the polar modes, α is 9.30, and with a mean phonon of 46 meV the length √(ħ/2mω) is 4.2 Å. The polaron is bound by 558 meV, and its mass is 590. With the band's anisotropy, the coupling is taken to add to the polaron's mass as α = 10.47 would in a round band. By direction and band, the masses run from about 2.2 to 8.7 or more, so one mass stands for them only roughly. The polaron's binding and mass count as no value, since so strongly coupled a carrier may well trap itself and hop, which a large polaron's model doesn't describe."]}, "run_times": {"this_property": ["r²SCAN DFPT Γ-point phonons, permittivity and Born charges with their ground state (44 atoms, 16 k-points, further k-points of its own for the field's response): 9.1 min on 16 vCPUs (Intel Xeon).", "r²SCAN single point with band energies, 2 runs (44 atoms, 16 k-points, bands at 105 k-points): 98 s to 3.0 min each on 16 vCPUs (Intel Xeon).", "Together these used 3.7 vCPU-hours."]}}